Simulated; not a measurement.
{"formula": "Cs2PdRh2S4", "space_group": "Fmmm", "property": "a calculation that gave no result", "of": {"calculation": "a fit to the energies of spin orders", "settings": {"transition": "Néel"}}, "method": {"name": "a fit to the energies of spin orders, for the crystal as relaxed in r²SCAN+rVV10", "program": "The DFT code for the ground state"}, "notes": ["The remaining notes are on the crystal's structure and ground state.", "r²SCAN+rVV10 can choose the wrong magnetic order, or give one to a crystal that really has none."], "caution": "Some of these results are doubtful; see the notes after them.", "structure": {"cell": {"a": 6.044, "b": 10.585, "c": 14.293}, "sites": [["Cs", "8i", 0, 0, 0.3379], ["Pd", "4a", 0, 0, 0], ["Rh", "8e", 0.25, 0.25, 0], ["S", "16m", 0, 0.1674, 0.1085]], "relaxed_in": "r²SCAN+rVV10", "starting_structure": "a calculated one from the Open Quantum Materials Database"}, "ground_state": {"method": "r²SCAN+rVV10", "program": "dft", "energy_above_hull_meV_per_atom": 28, "magnetic_order": "antiferromagnetic", "kind_of_order_is_decided_in_this_method": false}, "notes_on_the_results": {"notes": ["Those differ slightly, which adds to the error of any difference between the runs, and can by itself fail a check.", "The calculation in r²SCAN+rVV10 gave no ordering temperature. The couplings were to be fitted to the energies of collinear orders. 14 runs were made, in cells of up to 18 atoms, of which 6 are left out, for moments that changed their sizes or directions. The k-meshes have 48 to 125 points. That leaves too few to fix the couplings, so there are no values. Spins that turn over or change size with their order don't follow a Heisenberg model.", "The remaining notes are on the crystal's structure and ground state.", "The magnetic order is undecided, since the lowest states are too close to rank with confidence.", "Calculated moments can open a gap as narrow as this crystal's in one that is really a metal, as r²SCAN's do in TaSe₂, though a real gap may also be wider.", "The ground state leaves out spin–orbit coupling, which is strong on Rh, and can change or remove the moments, and with them the order and any gap."]}, "run_times": {"this_calculation": ["r²SCAN+rVV10 single point, 15 runs (spin-polarised): from 12 s (18 atoms, 54 k-points) to 52 s (18 atoms, 60 k-points) on 16 vCPUs, summing to 6.9 min.", "r²SCAN+rVV10 single point (9 atoms, 5×5×5 k-mesh, spin-polarised): 28 s on 4 vCPUs (Intel Xeon).", "r²SCAN+rVV10 single point, 2 runs (18 atoms, spin-polarised): 47 s (48 k-points) and 59 s (54 k-points) on 16 vCPUs (Intel Xeon).", "Together these used 2.3 vCPU-hours."]}}